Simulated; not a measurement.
{"formula": "CsBC3ClF9", "space_group": "P2_13", "property": "band gap under pressure", "method": {"name": "r²SCAN, from cells of slightly less and more volume with the shape and atoms relaxed, at 0 K", "program": "dft", "known_error": "In our tests of r²SCAN on nine mostly stiff crystals without moments, the gap's dE/d ln V was on average 1.0 eV from the measured one and its dE/dP 7 meV per GPa, though a soft crystal's error per GPa can be many times that."}, "notes": ["The remaining notes are on the crystal's structure and ground state.", "The gap of a halide in r²SCAN is typically 25 to 35% too narrow, by our tests."], "values": {"gap_slope_with_pressure_meV_per_GPa": 107, "gap_slope_with_log_volume_eV": -1.01, "least_direct_gap_slope_with_log_volume_eV": -1.12, "hydrostatic_bulk_modulus_GPa": 9.4}, "structure": {"cell": {"a": 9.706}, "sites": [["Cs", "4a", 0.0551, 0.0551, 0.0551], ["B", "4a", 0.508, 0.508, 0.508], ["C", "12b", 0.0097, 0.9289, 0.6473], ["Cl", "4a", 0.6198, 0.6198, 0.6198], ["F", "12b", 0.0131, 0.7418, 0.9497], ["F", "12b", 0.0582, 0.3065, 0.8432], ["F", "12b", 0.0961, 0.1969, 0.3614]], "relaxed_in": "r²SCAN", "starting_structure": "a measured one from the Crystallography Open Database"}, "ground_state": {"method": "r²SCAN", "program": "dft", "energy_above_hull_meV_per_atom": 345, "band_gap_eV": 7.39, "magnetic_order": "none"}, "notes_on_the_results": {"notes": ["With 2% less and more volume (steps of 0.02 in ln V), and the shape and atoms relaxed, the pressure changes by +0.21 and −0.17 GPa, which is a bulk modulus of 9.4 GPa.", "The r²SCAN gap changes by +19 meV when squeezed and by −22 meV when stretched, so dE/d ln V is −1.01 eV and dE/dP is 107.4 meV per GPa.", "The least direct gap changes by +22 meV when squeezed and by −23 meV when stretched, so its dE/d ln V is −1.12 eV and its dE/dP is 118.7 meV per GPa."]}, "run_times": {"this_property": ["r²SCAN relaxation in a fixed cell, 3 runs (60 atoms, 54 k-points): from 29 s (2 steps) to 63 s (6 steps) on 16 vCPUs (AMD EPYC), summing to 2.6 min.", "r²SCAN single point with band energies, 3 runs (60 atoms, 3×3×3 k-mesh): from 33 s (bands at 24 k-points) to 44 s (bands at 25 k-points) on 16 vCPUs (AMD EPYC), summing to 1.9 min.", "Together these used 72 vCPU-minutes."]}}